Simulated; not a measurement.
{"property": "XPS core-level shifts at a defect", "host": "β-Ga₂O₃", "formula": "Ga2O3", "space_group": "C2/m", "defect": "Ge on a site of Ga next to N on a site of O", "symbol": "Ge_Ga–N_O(0)", "charge": 0, "series": ["Core-level shifts of Ge in β-Ga₂O₃", "Core-level shifts of N in β-Ga₂O₃", "Core-level shifts of the host's atoms around a guest on a site of Ga next to N on a site of O in β-Ga₂O₃"], "method": "Every value is calculated by DFT, and not measured, in the plane-wave PAW program VASP 6.6.1. The cell has 170 sites, on a lattice from r²SCAN in our DFT code, with one mean-value k-point, a cutoff of 410 eV, a finer grid for the density than usual and the PAW files Ga_d_GW, Ge_d_GW, N and O. The start is the lowest state of this charge in an earlier search of many sites, shapes and spins, in r²SCAN and HSE06. Its relaxation is in the meta-GGA r²SCAN, as a closed shell. That state's bonds, charges and core levels are used to choose at most three atoms, within 5.5 Å of the defect. On that structure, r²SCAN, the screened hybrid HSE06 and the GGA PBEsol give each one's binding energy as the difference of two total energies (ΔSCF), without and with a whole core hole. Its electron leaves the cell, the valence electrons relax, and the atoms and the other core electrons are held. The hole has no spin, and there is no spin–orbit coupling. Such an energy holds a constant of the PAW file, so only its shift is given, from a reference in the same supercell. Our own code aligns each cell with the perfect one by its far atoms' core levels, and takes out the potential of a charged defect's images, as Kumagai and Oba's point charges (Phys. Rev. B 89, 195205) in the crystal's calculated static permittivity. Bader charges are from critic2, with the smooth valence density summed in the whole density's basins, so they can differ from all-electron ones. The warm-ups start from neutral atoms' density, which in a charged cell draws a harmless warning from VASP's mixer (BRMIX).", "definitions": "A positive shift is to a higher binding energy. It's that between two peaks of one sample, with one Fermi level, in the limit of few defects. A defect that moves the Fermi level also moves all the peaks together, which isn't counted. A charged defect's own potential is counted, with no screening by free carriers or by a nearby defect of the other sign. The initial-state part is from the Kohn–Sham core level in the ground state, and the screening part is the rest, which is negative where the electrons screen the hole better than at the reference. The final state is the one that an SCF with a closed shell reached, and there are no satellites, widths or intensities. Few atoms lie beside a dilute defect, so a shift doesn't show that its peak could be seen. A small v is a vacancy.", "lab_check": "This method missed its lab check, whose mark was a mean miss of 25%. On 36 shifts of a host's atom with one or two known bonds changed, r²SCAN's mean miss was 0.63 eV, or 56% of the measured shifts' mean size (59% in HSE06 and 52% in PBEsol). Of the 34 that were measured at 0.3 eV or more, it gave 33 the right sign and 1 almost no shift, but it gave the smaller shift of Si–H in silicon the wrong sign. All are lines of O, C, Si, Ge or As, so no metal's line was checked, and none was measured at a lone defect in a bulk crystal. They are of the same bond at a surface, at an interface or in a film, where its strain, screening and charge differ. Our shift was too large in 13 of the 14 where our defect was charged (mostly O–H), and too small in 15 of the 22 where it was neutral. On 6 shifts between two forms of a guest, mostly in heavily doped or implanted samples, r²SCAN's mean miss was 2.55 eV (89%), with every sign right. Most of that miss is from two shifts in SiO₂ between forms of opposite charge, which it made about 2.5 times too large.", "known_error": "In our tests in r²SCAN, a cell about twice as large moved 35 shifts at 16 charged defects by a mean 0.02 eV (1.5% of their mean size) and at most 0.08, and 12 shifts at 6 neutral ones by a mean 0.04 eV (6%) and at most 0.15, at a deep defect in silicon. A cutoff of 600 eV with harder PAW files for the light elements moved 20 shifts by a mean 0.01 eV (0.7%). Like atoms' core levels in the perfect cells differ by up to 0.04 eV, and mostly by under 0.01, so a shift of under 0.1 eV means little. Searching 61 defects again, with three times the random moves, found a lower state at 7 of their 183 stable charges (4%).", "lines": [{"line": "Ge 2p", "atom": "Ge1", "which": "the defect's own Ge", "neighbours_in_r²SCAN": "1 N at 1.79 Å and 3 O at 1.79 to 1.80 Å", "Bader_charge_in_r²SCAN_e": 2.32, "against": "the line of Ge_Ga(+1) in the same crystal", "shift_eV": {"r²SCAN": -0.94, "HSE06": -0.95, "PBEsol": -0.86}, "agreement_between_methods": "The three methods agree on the sign. They span 0.09 eV, or 10% of their mean size.", "parts_in_r²SCAN_eV": {"initial_state": -0.79, "screening": -0.15}, "alignment_and_images_included_in_r²SCAN_eV": -0.29, "reference_sites_in_r²SCAN": [{"neighbours": "4 O at 1.76 to 1.78 Å", "Bader_charge_e": 2.44}]}, {"line": "N 1s", "atom": "N2", "which": "the defect's own N", "neighbours_in_r²SCAN": "1 Ge at 1.79 Å and 3 Ga at 1.98 to 2.03 Å", "Bader_charge_in_r²SCAN_e": -1.59, "against": "the line of N_O(-1) in the same crystal", "shift_eV": {"r²SCAN": 0.96, "HSE06": 0.98, "PBEsol": 0.89}, "agreement_between_methods": "The three methods agree on the sign. They span 0.09 eV, or 10% of their mean size.", "parts_in_r²SCAN_eV": {"initial_state": 0.93, "screening": 0.03}, "alignment_and_images_included_in_r²SCAN_eV": 0.29, "reference_sites_in_r²SCAN": [{"neighbours": "4 Ga at 1.85 to 1.97 Å", "Bader_charge_e": -1.59}]}, {"line": "O 1s", "atom": "O4", "which": "the O whose bonds the defect changes most, or one of several such, which is on or near a site of its own, 1.8 Å from the nearest part of the defect", "neighbours_in_r²SCAN": "1 Ge at 1.80 Å and 2 Ga at 1.88 to 1.99 Å", "Bader_charge_in_r²SCAN_e": -1.3, "against": "the line of O on the same kind of site in the perfect crystal", "shift_eV": {"r²SCAN": 0.52, "HSE06": 0.55, "PBEsol": 0.49}, "shift_from_the_mean_line_of_all_its_sites_eV": {"r²SCAN": 0.65, "HSE06": 0.68, "PBEsol": 0.6}, "agreement_between_methods": "The three methods agree on the sign. They span 0.06 eV, or 12% of their mean size.", "parts_in_r²SCAN_eV": {"initial_state": 0.59, "screening": -0.07}, "alignment_and_images_included_in_r²SCAN_eV": -0.01, "reference_sites_in_r²SCAN": [{"share": 0.33, "neighbours": "4 Ga at 1.87 to 2.08 Å", "Bader_charge_e": -1.31, "shift_from_the_mean_eV": 0.1}, {"is_this_atom's": true, "share": 0.33, "neighbours": "3 Ga at 1.84 to 1.94 Å", "Bader_charge_e": -1.3, "shift_from_the_mean_eV": 0.12}, {"share": 0.33, "neighbours": "3 Ga at 1.84 to 1.94 Å", "Bader_charge_e": -1.3, "shift_from_the_mean_eV": -0.22}]}], "structure_in_r²SCAN": {"shape": "One Ge lies on a 4-fold site of Ga, with 1 N at 1.79 Å and 3 O at 1.79 to 1.80 Å. One N lies on a 4-fold site of O, with 1 Ge at 1.79 Å and 3 Ga at 1.98 to 2.03 Å. Those two atoms are 1.79 Å apart. The site of Ga that holds Ge is of kind 1 of 2, which has 4 O at 1.84 to 1.87 Å in the perfect crystal. The site of O that holds N is of kind 1 of 3, which has 4 Ga at 1.87 to 2.07 Å in the perfect crystal.", "largest_force_eV_per_Å": 0.02, "triplet_above_the_closed_shell_at_this_structure_and_k_point_eV": 3.53, "nearest_and_most_shifted_atoms": {"columns": "atom, x, y and z (Å from the defect's middle), Bader charge (e), and initial-state shift (eV; Ga 2p, Ge 2p, N 1s and O 1s) from its own site in the perfect crystal, or for one of the defect's own atoms from its reference", "rows": ["Ge1 0.641 0.000 -0.623 +2.32 -0.79", "N2 -0.641 0.000 0.624 -1.59 +0.93", "O3 0.261 0.001 -2.373 -1.30 +0.54", "O4 1.665 1.465 -0.421 -1.30 +0.59", "O5 1.665 -1.465 -0.423 -1.30 +0.59", "Ga6 -2.491 0.000 -0.070 +1.95 -0.25", "Ga7 -0.794 -1.483 1.994 +1.96 -0.27", "Ga8 -0.795 1.483 1.994 +1.96 -0.27", "O9 -1.189 0.001 3.216 -1.30 -0.23", "O10 -2.722 1.557 1.342 -1.31 -0.25", "O11 -2.722 -1.560 1.344 -1.31 -0.26", "O12 -2.194 1.545 -1.238 -1.30 -0.15", "O13 -2.198 -1.546 -1.238 -1.30 -0.16", "O14 1.128 -1.526 2.371 -1.30 -0.12", "O15 1.129 1.526 2.375 -1.30 -0.11", "Ga16 0.681 -3.043 -0.676 +1.91 +0.18"]}, "references": {"Ge_Ga(+1)": "One Ge lies on a 4-fold site of Ga, with 4 O at 1.76 to 1.78 Å. The site of Ga that holds Ge is of kind 1 of 2, which has 4 O at 1.84 to 1.87 Å in the perfect crystal.", "N_O(-1)": "One N lies on a 4-fold site of O, with 4 Ga at 1.85 to 1.97 Å. The site of O that holds N is of kind 1 of 3, which has 4 Ga at 1.87 to 2.07 Å in the perfect crystal."}, "primitive_cell_Å": ["0.0000 3.0398 0.0000", "-1.3888 0.0000 5.6410", "6.1283 -1.5199 0.0022"], "supercell_matrix": [[-2, -2, -1], [-4, 1, 0], [1, -1, -2]], "nearest_image_Å": 12.6}, "run_times": ["r²SCAN relaxation in VASP, with core levels and a triplet's single point, 3 runs (170 atoms): 1,278 to 1,787 s each on 16 vCPUs (AMD EPYC, Intel Xeon).", "r²SCAN relaxation of the perfect cell in VASP, with core levels (170 atoms): 1,010 s on 16 vCPUs (AMD EPYC).", "r²SCAN single point in VASP, and its Bader charges in critic2, 4 runs (170 atoms): 513 to 614 s each on 16 vCPUs (AMD EPYC).", "r²SCAN single points without a core hole and with each, in VASP, from a semilocal warm-up, 4 runs (170 atoms): 808 to 1,952 s each on 16 vCPUs (AMD EPYC, Intel Xeon).", "HSE06 single point without a core hole, in VASP, from a semilocal warm-up, 4 runs (170 atoms): 2,408 to 3,165 s each on 16 vCPUs (AMD EPYC, Intel Xeon).", "HSE06 single point with a core hole, in VASP, from a semilocal warm-up, 8 runs (170 atoms): 2,482 to 3,835 s each on 16 vCPUs (AMD EPYC, Intel Xeon).", "PBEsol single points without a core hole and with each, in VASP, from a semilocal warm-up, 4 runs (170 atoms): 427 to 1,070 s each on 16 vCPUs (AMD EPYC, Intel Xeon).", "PBEsol single point without a core hole, in VASP, from a semilocal warm-up (170 atoms): 371 s on 16 vCPUs (AMD EPYC)."]}